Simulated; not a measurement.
{"formula": "ZnInAsTe", "space_group": "R3m", "property": "Seebeck coefficient against doping and temperature", "of": {"carriers": "holes"}, "method": {"name": "Boltzmann equation at a constant relaxation time, on HSE06's bands with spin–orbit coupling, as our own script fitted them to its levels and r²SCAN's", "program": "The DFT code and BoltzTraP2 26.3.1", "known_error": "In our tests on 16 doped crystals with gaps under 1 eV in r²SCAN, it missed 66 measured coefficients by 20 μV/K in the median, and nine in ten by under 70."}, "notes": ["BoltzTraP2 interpolated the bands from 187 k-points that symmetry leaves distinct, and misses further points near the edges by about 1 meV.", "Each mass is that of one parabolic band with as many holes and the same conductivity or Seebeck coefficient.", "The values without an axis are for grains of all orientations side by side.", "While one sign of carrier conducts, the coefficient depends on how the relaxation time changes with energy, and not on its length. The second set of values has scattering in proportion to the density of states, which in doped crystals missed measurements by more, nearly always falling short, and sometimes had the wrong sign.", "Doping only moves the Fermi level in the static crystal's bands, which is crude at 10²¹ per cm³. Phonon drag and polarons are left out, and whether the crystal can be so doped or so heated isn't calculated.", "The remaining notes are on the crystal's structure and ground state.", "Without spin–orbit coupling, a narrow gap in r²SCAN+rVV10 of a compound of Sb, Te, Hg or Tl can be too wide as well as too narrow.", "With spin–orbit coupling a gap in r²SCAN+rVV10 is usually too narrow, so it needn't be nearer the real one than the gap without."], "caution": "Some of these results are doubtful; see the notes after them.", "values": {"net_doping_per_cm3": [1e+18, 1e+19, 1e+20, 1e+21], "seebeck_coefficient_microvolt_per_K": {"300 K": [451, 258, 98, 31], "600 K": [548, 351, 170, 61], "900 K": [559, 412, 224, 91]}, "seebeck_coefficient_with_scattering_by_density_of_states_microvolt_per_K": {"300 K": [388, 202, 60, 9], "600 K": [482, 290, 115, 21], "900 K": [-124, 329, 158, 35]}, "seebeck_coefficient_by_axis_microvolt_per_K": {"a": {"300 K": [448, 256, 98, 31], "600 K": [547, 350, 170, 62], "900 K": [553, 411, 224, 92]}, "c": {"300 K": [458, 262, 98, 30], "600 K": [550, 353, 171, 60], "900 K": [571, 412, 224, 89]}}, "conductivity_over_relaxation_time_1e18_per_ohm_m_s": {"300 K": [0.058, 0.58, 5.6, 45], "600 K": [0.056, 0.56, 5.4, 45], "900 K": [0.055, 0.53, 5.1, 44]}, "conductivity_over_relaxation_time_by_axis_1e18_per_ohm_m_s": {"a": {"300 K": [0.058, 0.58, 5.5, 44], "600 K": [0.055, 0.55, 5.3, 44], "900 K": [0.054, 0.52, 5.0, 43]}, "c": {"300 K": [0.058, 0.59, 5.9, 47], "600 K": [0.058, 0.58, 5.6, 46], "900 K": [0.057, 0.55, 5.4, 45]}}, "undoped_seebeck_coefficient_microvolt_per_K": {"600 K": -491, "900 K": -319}, "undoped_seebeck_coefficient_with_scattering_by_density_of_states_microvolt_per_K": {"600 K": -671, "900 K": -442}, "undoped_seebeck_coefficient_by_axis_microvolt_per_K": {"a": {"600 K": -514, "900 K": -341}, "c": {"600 K": -432, "900 K": -262}}, "undoped_conductivity_over_relaxation_time_1e18_per_ohm_m_s": {"600 K": 0.0012, "900 K": 0.029}, "undoped_conductivity_over_relaxation_time_by_axis_1e18_per_ohm_m_s": {"a": {"600 K": 0.0013, "900 K": 0.032}, "c": {"600 K": 0.00099, "900 K": 0.024}}, "undoped_carriers_of_each_sign_per_cm3": {"600 K": 2900000000000000.0, "900 K": 8.2e+16}, "fermi_level_below_the_valence_band_top_eV": {"300 K": [-0.06, 0.0, 0.11, 0.4], "600 K": [-0.19, -0.07, 0.08, 0.39], "900 K": [-0.34, -0.16, 0.04, 0.38]}, "conductivity_mass_in_electron_masses": {"300 K": [0.48, 0.48, 0.5, 0.63], "600 K": [0.5, 0.51, 0.52, 0.63], "900 K": [0.53, 0.53, 0.55, 0.65]}, "seebeck_mass_in_electron_masses": {"300 K": [0.72, 0.73, 0.76, 1.0], "600 K": [0.76, 0.77, 0.79, 1.0], "900 K": [0.82, 0.82, 0.85, 1.1]}, "highest_power_factor_over_relaxation_time_1e10_W_per_m_K2_s": {"300 K": 5.5, "600 K": 17, "900 K": 36}, "doping_at_that_power_factor_per_cm3": {"300 K": 6e+19, "600 K": 3e+20, "900 K": 1e+21}, "seebeck_coefficient_at_that_power_factor_microvolt_per_K": {"300 K": 126, "600 K": 108, "900 K": 91}, "with_a_coefficient_of_at_least_100_microvolt_per_K": {"highest_power_factor_over_relaxation_time_1e10_W_per_m_K2_s": {"900 K": 35}, "doping_at_that_power_factor_per_cm3": {"900 K": 8e+20}, "seebeck_coefficient_at_that_power_factor_microvolt_per_K": {"900 K": 101}}, "gap_of_these_bands_eV": 0.81}, "structure": {"cell": {"a": 4.303, "c": 21.095}, "sites": [["Zn", "3a", 0, 0, 0], ["In", "3a", 0, 0, 0.4875], ["As", "3a", 0, 0, 0.1149], ["Te", "3a", 0, 0, 0.6227]], "relaxed_in": "r²SCAN+rVV10", "starting_structure": "a calculated one, made by putting other elements into a structure from the Materials Project or the Crystallography Open Database and relaxing it with the learned potential PET-OMat"}, "ground_state": {"method": "r²SCAN+rVV10", "program": "dft", "energy_above_hull_meV_per_atom": 10, "magnetic_order": "none"}, "notes_on_the_results": {"notes": ["The bands are r²SCAN's, corrected by a fit to HSE06's own levels at 55 k-points. Near the edges the fit misses a point that is left out of it by about 1 meV, on average.", "The bands have a gap of 0.81 eV, against a gap of 0.50 eV in r²SCAN with spin–orbit coupling.", "Within 0.3 eV of their top, the valence bands have maxima at Γ (one valley) and at Γ (one valley, 0.02 eV lower).", "The undoped crystal's own electrons and holes change the coefficient by 10 μV/K or more up to 10¹⁸ per cm³ at 900 K, and the second set's often at heavier doping and lower temperature too. Those values hang on the gap, and on giving electrons and holes the same relaxation time.", "The undoped values hang on the gap, and the coefficient above all on the assumption that electrons and holes have the same relaxation time. At 600 and 900 K they hold only for a perfect crystal, since a real one's defects can outnumber so few carriers. At 300 K the gap is too wide for the sums to give them.", "The highest power factor is sought among the dopings of 10¹⁷ to 10²¹ per cm³ that give the coefficient the carriers' own sign, and leave the Fermi level within 0.5 eV of the gap. At 900 K it is still rising at one of those limits. At 900 K its coefficient is under 100 μV/K in size, so the carriers' own conduction of heat would leave a poor thermoelectric."]}, "run_times": {"this_property": ["r²SCAN single point, 2 runs (4 atoms): 5 s (108 k-points) and 6 s (392 k-points) on 4 vCPUs.", "r²SCAN single point with band energies, 4 runs (4 atoms, 196 k-points): from 8 s (bands at 12 k-points) to 19 s (bands at 150 k-points) on 4 vCPUs (Intel Xeon), summing to 45 s.", "r²SCAN+SOC single point with band energies, 3 runs (4 atoms, 196 k-points): from 19 s (bands at 18 k-points) to 31 s (bands at 48 k-points) on 4 vCPUs (AMD EPYC), summing to 69 s.", "r²SCAN+SOC single point with band energies, 2 runs (4 atoms, 196 k-points): 12 s (bands at 68 k-points) and 16 s (bands at 81 k-points) on 16 vCPUs (AMD EPYC).", "Gaussian-process model of a hybrid's correction to the bands, 3 runs: 1 to 2 s each on 4 vCPUs, summing to 4 s.", "HSE06+SOC single point with band energies, 2 runs (4 atoms, 64 k-points, light settings): 83 s (bands at 25 k-points) and 90 s (bands at 20 k-points) on 16 vCPUs (AMD EPYC).", "BoltzTraP2, band interpolation and Boltzmann transport (4 atoms, 10 bands, 187 irreducible k-points): 15 s on 4 vCPUs (AMD EPYC).", "BoltzTraP2, band interpolation and search for valleys (4 atoms, 10 bands, 187 irreducible k-points): 12 s on 4 vCPUs (AMD EPYC).", "Together these used 64 vCPU-minutes."]}}